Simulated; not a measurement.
{"formula": "RbOsNbO6", "space_group": "Cm", "property": "magnetic ground state among collinear orders", "method": {"name": "r²SCAN", "program": "dft", "known_error": "On insulators without a U in our tests, it told rightly whether a magnet has a net moment or is an antiferromagnet in 124 of 135, missed measured ordered moments by 0.4 μB on average, and gave an order to 9 of 22 that really have none. Its competing phases and elements may have used any of our builds. Put on one zero, their energies agreed within 0.13 meV per atom in nine of ten, but about one magnetic run in fifty ended in another state."}, "notes": ["The moments are spins alone, and a site's is that within a sphere whose radius is about 0.4 of its atom's shortest bond. That holds only a third to three quarters of a 4d or 5d ion's spin.", "A label such as Os1 counts that element's sites, in the structure's order.", "The values with spin–orbit coupling rest on a further run, with no atom moved and the spins started along c. All the others leave it out.", "The magnetic orders were compared without spin–orbit coupling, which is strong on Os, and can change which is lowest."], "caution": "Some of these results are doubtful; see the notes after them.", "structure": {"cell": {"a": 12.592, "b": 7.328, "c": 7.232, "beta": 124.55}, "sites": [["Rb", "2a", 0, 0, 0], ["Rb", "2a", 0.2713, 0, 0.7666], ["Os", "2a", 0.6086, 0, 0.326], ["Os", "2a", 0.6327, 0, 0.8508], ["Nb", "4b", 0.3718, 0.2488, 0.3597], ["O", "2a", 0.3061, 0, 0.2612], ["O", "2a", 0.5628, 0, 0.0227], ["O", "2a", 0.6704, 0, 0.6302], ["O", "2a", 0.9307, 0, 0.383], ["O", "4b", 0.2408, 0.319, 0.3978], ["O", "4b", 0.2463, 0.3158, 0.0062], ["O", "4b", 0.4901, 0.1833, 0.2497], ["O", "4b", 0.4955, 0.1809, 0.6567]], "relaxed_in": "r²SCAN", "starting_structure": "a calculated one from the Alexandria database"}, "values": {"magnetic_order": "ferrimagnetic", "kind_of_order_is_decided_in_this_method": true, "net_moment_μB_per_formula_unit": 0.0, "site_moments_μB": {"Os1": 0.63, "Os2": -0.61, "O7": 0.05, "O6": -0.07}, "with_spin_orbit": {"sizes_of_spin_moments_μB": {"Os": 0.56}, "net_spin_moment_μB_per_formula_unit": 0.12}, "without_it_on_the_same_k_points": {"sizes_of_spin_moments_μB": {"Os": 0.62}, "net_spin_moment_μB_per_formula_unit": 0.0}, "list_of_orders": [{"order": "parallel spins (0.8 μB on Os)", "energy_meV_per_magnetic_atom": 0}, {"order": "spins opposed in none of the Os–Os pairs at 3.60 Å and half at 6.34 Å (0.8 μB on Os)", "energy_meV_per_magnetic_atom": 2.7}, {"order": "spins opposed in none of the Os–Os pairs at 3.60 Å and all at 6.34 Å (0.8 μB on Os)", "energy_meV_per_magnetic_atom": 5.5}, {"order": "spins opposed in all of the Os–Os pairs at 3.60 Å and none at 6.34 Å", "energy_meV_per_magnetic_atom": 21}, {"order": "the ground state's order (spins opposed in all of the Os–Os pairs at 3.60 Å and all at 6.34 Å)", "energy_meV_per_magnetic_atom": 24}]}, "ground_state": {"method": "r²SCAN", "program": "dft", "energy_above_hull_meV_per_atom": 21}, "notes_on_the_results": {"notes": ["By their coarse meshes of k-points, the list's energies can be several meV off.", "The crystal's relaxation began in space group Imma with 18 atoms in the primitive cell, and didn't keep that symmetry.", "Its opposed Os moments are equal, as in an antiferromagnet, and it counts as ferrimagnetic only because no symmetry relates their sites. Spins are opposed in all of the Os1–Os2 pairs at 3.62 Å. The pairs that O bridges at over 140° are Os–O–Os at 3.62 Å (143 to 148°), all opposed.", "This is the lowest state found from 13 collinear starts. The list's distances and energies, per Os, are from rougher runs with fewer k-points, on the structure relaxed from parallel spins. With the two compared states relaxed and with the full k-points, this state lies 47 meV per Os below parallel spins. The list leaves out further states, from +27 up.", "This order ends lower than in the list, after a relaxation that shifts atoms by up to 0.32 Å.", "This order would keep the crystal's symmetry, but gains by a distortion that changes it, to which another order led.", "Without a U, the gap in r²SCAN of a compound with moments on an open d shell can be several times too narrow."]}}